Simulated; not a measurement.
{"formula": "YPd4Ga6", "space_group": "P-6m2", "property": "relaxed structure and formation energy", "method": {"name": "r²SCAN", "program": "dft", "known_error": "On alloys and other crystals with few anions or none in our tests, it missed measured formation enthalpies by 0.05 eV per atom and volumes by 1.5% on average. Its competing phases and elements may have used any of our builds. Put on one zero, their energies agreed within 0.13 meV per atom in nine of ten, but about one magnetic run in fifty ended in another state."}, "notes": ["A learned potential took the relaxation's first steps, and DFT finished it. No distortion of lower symmetry was looked for, except any that an order of spins or orbitals brings, so the crystal may be unstable against one.", "The hull is built from a list of measured and predicted phases of these elements, in the same method. Most of those were relaxed by a learned potential and then loosely by DFT, which in a few left the potential's cell as it was.", "In our tests the cohesive energies of 22 transition metals missed by 0.4 eV per atom on average, and a compound carries its elements' errors in proportion.", "The states at the Fermi level are averaged over about 0.1 eV.", "A label such as Pd1 counts that element's sites, in the structure's order.", "The formation energy is relative to hcp Y (ferromagnetic in r²SCAN, unlike the real metal; the moments lower that metal by about 40 meV per Y atom), fcc Pd (ferromagnetic in r²SCAN, unlike the real metal; the moments lower that metal by about 10 meV per Pd atom) and α-Ga.", "Our list of phases has no other structure of this formula, so none was compared."], "values": {"formation_energy_eV_per_atom": -0.637, "energy_above_hull_meV_per_atom": 58, "cohesive_energy_eV_per_atom": 4.05, "band_gap_eV": 0.0, "states_at_fermi_level_per_eV_per_atom": 0.35, "unenhanced_sommerfeld_coefficient_mJ_per_K2_per_mol_of_atoms": 0.82, "density_g_per_cm3": 8.4, "volume_Å3_per_atom": 16.76, "magnetic_order": "none", "dimensions_of_bonding": 3, "is_polar": false, "nearest_neighbours_Å": {"Pd–Ga": 2.52, "Y–Ga": 3.19}, "neighbours": {"Y": "12 Ga (6 at 3.19 and 6 at 3.68 Å) and 6 Pd at 3.24 Å", "Pd1": "9 Ga (3 at 2.55 and 6 at 2.64 Å) [tricapped trigonal prism]", "Pd2": "6 Ga (2 at 2.52 and 4 at 2.60 Å), 2 Pd at 2.89 Å and 2 Y at 3.24 Å", "Ga1": "5 Pd (1 at 2.55 and 4 at 2.60 Å), 6 Ga (2 at 2.89 and 4 at 3.01 Å) and 2 Y at 3.68 Å", "Ga2": "4 Pd (2 at 2.52 and 2 at 2.64 Å), 6 Ga (2 at 2.98 and 4 at 3.01 Å) and 2 Y at 3.19 Å"}, "shortest_distances_of_other_pairs_Å": {"Y–Y": 3.99}, "lowest_mixture_of_other_formulas": [{"formula": "PdGa", "space_group": "P2_13", "share_of_atoms": 0.576, "formation_energy_eV_per_atom": -0.656, "structure_is_from": "the Materials Project"}, {"formula": "Y6Pd5Ga17", "space_group": "C2/m", "share_of_atoms": 0.424, "formation_energy_eV_per_atom": -0.747, "structure_is_from": "the Materials Project"}], "energy_above_that_mixture_meV_per_atom": 58}, "structure": {"cell": {"a": 7.301, "c": 3.993}, "sites": [["Y", "1a", 0, 0, 0], ["Pd", "1c", "1/3", "2/3", 0], ["Pd", "3k", 0.7985, 0.2015, 0.5], ["Ga", "3j", 0.5346, 0.4654, 0], ["Ga", "3k", 0.1971, 0.8029, 0.5]], "relaxed_in": "r²SCAN", "before_relaxation": {"source": "a calculated one from the Alexandria database", "space_group": "P-6m2", "cell": {"a": 7.441, "c": 3.974}, "sites": [["Y", "1a", 0, 0, 0], ["Pd", "1c", "1/3", "2/3", 0], ["Pd", "3k", 0.7994, 0.2006, 0.5], ["Ga", "3j", 0.5337, 0.4663, 0], ["Ga", "3k", 0.195, 0.805, 0.5]]}}, "notes_on_the_results": {"notes": ["No lower state came from starting with parallel spins."]}, "run_times": {"relaxation_and_ground_state": ["The learned potential PET-MAD, first guess at the structure, which DFT may not use (11 atoms): 11 s on 4 vCPUs (AMD EPYC).", "r²SCAN single point, 5 runs (11 atoms): from 14 s (225 k-points, light settings) to 25 s (637 k-points) on 4 vCPUs, summing to 94 s.", "r²SCAN relaxation (11 atoms, 250 k-points, 6 steps): 11 s on 16 vCPUs (AMD EPYC).", "r²SCAN single point with band energies (11 atoms, 360 k-points, bands at 128 k-points): 20 s on 16 vCPUs (AMD EPYC).", "Together these used 15 vCPU-minutes."]}}